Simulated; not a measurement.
{"formula": "La2Ir3GaAl4", "space_group": "P-4m2", "property": "relaxed structure and formation energy", "method": {"name": "r²SCAN", "program": "dft", "known_error": "On alloys and other crystals with few anions or none in our tests, it missed measured formation enthalpies by 0.05 eV per atom and volumes by 1.5% on average. Its competing phases and elements may have used any of our builds. Put on one zero, their energies agreed within 0.13 meV per atom in nine of ten, but about one magnetic run in fifty ended in another state."}, "notes": ["A learned potential took the relaxation's first steps, and DFT finished it. No distortion of lower symmetry was looked for, except any that an order of spins or orbitals brings, so the crystal may be unstable against one.", "The values with spin–orbit coupling rest on a further run, with no atom moved. All the others leave it out.", "The hull is built from a list of measured and predicted phases of these elements, in the same method. Most of those were relaxed by a learned potential and then loosely by DFT, which in a few left the potential's cell as it was.", "In our tests the cohesive energies of 22 transition metals missed by 0.4 eV per atom on average, and a compound carries its elements' errors in proportion.", "The states at the Fermi level are averaged over about 0.1 eV.", "A label such as Ir1 counts that element's sites, in the structure's order.", "The formation energy is relative to double hcp La, fcc Ir, α-Ga and fcc Al.", "Our list of phases has no other structure of this formula, so none was compared."], "values": {"formation_energy_eV_per_atom": -0.823, "energy_above_hull_meV_per_atom": 105, "cohesive_energy_eV_per_atom": 5.47, "band_gap_eV": 0.0, "states_at_fermi_level_per_eV_per_atom": 0.68, "unenhanced_sommerfeld_coefficient_mJ_per_K2_per_mol_of_atoms": 1.6, "density_g_per_cm3": 8.94, "volume_Å3_per_atom": 19.18, "magnetic_order": "none", "formation_energy_with_spin_orbit_eV_per_atom": -0.815, "band_gap_with_spin_orbit_eV": 0.0, "states_at_fermi_level_with_spin_orbit_per_eV_per_atom": 0.66, "dimensions_of_bonding": 3, "is_polar": false, "nearest_neighbours_Å": {"Ga–Al": 2.54, "Ir–Al": 2.54, "La–Ir": 3.25}, "neighbours": {"La": "6 Ir (4 at 3.25 and 2 at 3.43 Å), 8 Al (4 at 3.25 and 4 at 3.41 Å) and 2 Ga at 3.43 Å", "Ir1": "4 Al at 2.54 Å, 4 Ga at 2.99 Å and 4 La at 3.43 Å [distorted cuboctahedron]", "Ir2": "5 Al (4 at 2.54 and 1 at 2.56 Å) and 4 La at 3.25 Å", "Ga": "4 Al at 2.54 Å, 4 Ir at 2.99 Å and 4 La at 3.43 Å [distorted cuboctahedron]", "Al1 and Al2": "4 Ir at 2.54 Å, 4 Al at 2.99 Å and 4 La at 3.41 Å [distorted cuboctahedron]", "Al3": "3 Ir (2 at 2.54 and 1 at 2.56 Å), 2 Ga at 2.54 Å and 4 La at 3.25 Å"}, "lowest_mixture_of_other_formulas": [{"formula": "LaIr2Al2", "space_group": "P4/nmm", "share_of_atoms": 0.583, "formation_energy_eV_per_atom": -0.966, "structure_is_from": "OQMD"}, {"formula": "La2Ir3Al9", "space_group": "Cmcm", "share_of_atoms": 0.233, "formation_energy_eV_per_atom": -0.887, "structure_is_from": "the Materials Project"}, {"formula": "LaGa2", "space_group": "P6/mmm", "share_of_atoms": 0.15, "formation_energy_eV_per_atom": -0.819, "structure_is_from": "the Materials Project"}, {"formula": "IrAl", "space_group": "Pm-3m", "share_of_atoms": 0.033, "formation_energy_eV_per_atom": -1.037, "structure_is_from": "the Materials Project"}], "energy_above_that_mixture_meV_per_atom": 105}, "structure": {"cell": {"a": 4.223, "c": 10.754}, "sites": [["La", "2g", 0, 0.5, 0.2509], ["Ir", "1a", 0, 0, 0], ["Ir", "2g", 0, 0.5, 0.6306], ["Ga", "1b", 0.5, 0.5, 0], ["Al", "1c", 0.5, 0.5, 0.5], ["Al", "1d", 0, 0, 0.5], ["Al", "2g", 0, 0.5, 0.8684]], "relaxed_in": "r²SCAN", "before_relaxation": {"source": "a calculated one from the Alexandria database", "space_group": "P-4m2", "cell": {"a": 4.244, "c": 10.798}, "sites": [["La", "2g", 0, 0.5, 0.2509], ["Ir", "1a", 0, 0, 0], ["Ir", "2g", 0, 0.5, 0.6304], ["Ga", "1b", 0.5, 0.5, 0], ["Al", "1c", 0.5, 0.5, 0.5], ["Al", "1d", 0, 0, 0.5], ["Al", "2g", 0, 0.5, 0.8671]]}}, "notes_on_the_results": {"notes": ["No lower state came from starting with parallel or opposed spins."]}, "run_times": {"relaxation_and_ground_state": ["The learned potential PET-MAD, first guess at the structure, which DFT may not use (10 atoms): 15 s on 4 vCPUs (AMD EPYC).", "r²SCAN single point, 9 runs (10 atoms): from 12 s (196 k-points, light settings) to 35 s (196 k-points, spin-polarised, light settings) on 4 vCPUs, summing to 3.3 min.", "r²SCAN single point, 3 runs (20 atoms, spin-polarised, light settings): from 10 s (98 k-points) to 18 s (108 k-points) on 16 vCPUs (AMD EPYC), summing to 41 s.", "r²SCAN relaxation (10 atoms, 196 k-points, 6 steps): 34 s on 4 vCPUs (AMD EPYC).", "r²SCAN single point with band energies (10 atoms, 256 k-points, bands at 115 k-points): 9 s on 16 vCPUs (AMD EPYC).", "r²SCAN single point with density of states (10 atoms, 147 k-points, 1,176-point k-mesh for the density of states): 10 s on 16 vCPUs (AMD EPYC).", "r²SCAN+SOC single point with density of states (10 atoms, 147 k-points, 1,176-point k-mesh for the density of states): 62 s on 16 vCPUs (Intel Xeon).", "Together these used 49 vCPU-minutes."]}}